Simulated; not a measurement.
{"formula": "LiPd2Ge", "space_group": "Fm-3m", "property": "relaxed structure and ground state", "method": {"name": "PBE0", "program": "dft", "in_general": "The crystal is relaxed with density functional theory in a plane-wave PAW code, using PBE0, a hybrid functional with a quarter of exact exchange, with spin. DFT starts from a learned potential's guess (PET-MAD or PET-OMat) where that lies near the starting structure, and from the starting structure too where the guess goes far. A few collinear magnetic orders are tried wherever a moment survives, and the relaxation keeps the starting symmetry unless such an order lowers it. All this is at 0 K, for perfectly ordered crystals, without zero-point energy, spin–orbit coupling, a Hubbard U or long-range dispersion forces. Here r²SCAN relaxes each crystal first and searches its magnetic orders. PBE0 then relaxes it again on a coarser k-mesh, and its energy is corrected to the usual mesh by the change that r²SCAN shows between the two. In HSE06, where we tested it, that leaves an error of about 2 meV per atom in an insulator, and up to 20 in a metal. Where both functionals give a crystal no moments and a gap of over 0.15 eV, and r²SCAN shows that the coarser mesh displaces its structure, that is corrected in the same way."}, "notes": ["PBE0 began from r²SCAN's result, and ran on a coarser k-mesh. Its energy is corrected to the usual mesh by the change that r²SCAN shows between the two, which in a metal leaves it uncertain by 5 to 20 meV per atom."], "structure": {"cell": {"a": 6.019}, "sites": [["Li", "4a", 0, 0, 0], ["Pd", "8c", 0.25, 0.25, 0.25], ["Ge", "4b", 0.5, 0.5, 0.5]], "relaxed_in": "PBE0", "starting_structure": "a calculated one from the Materials Project", "before_relaxation": {"space_group": "Fm-3m", "cell": {"a": 6.024}, "sites": [["Li", "4a", 0, 0, 0], ["Pd", "8c", 0.25, 0.25, 0.25], ["Ge", "4b", 0.5, 0.5, 0.5]]}}, "values": {"volume_Å3_per_atom": 13.63, "density_g_per_cm3": 8.91, "formation_energy_eV_per_atom": -0.711, "band_gap_eV": 0.0, "magnetic_order": "none"}, "notes_on_the_results": {"notes": ["Relaxed LiPd₂Ge: space group Fm-3m, 4 atoms in the primitive cell, 13.63 Å³ per atom, 8.91 g/cm³", "Neighbours: Li has 8 Pd at 2.61 Å and 6 Ge at 3.01 Å. Pd has 4 Li at 2.61 Å, 4 Ge at 2.61 Å and 6 Pd at 3.01 Å. Ge has 8 Pd at 2.61 Å and 6 Li at 3.01 Å.", "Formation energy: −0.711 eV per atom, from bcc Li (space group Im-3m), fcc Pd (space group Fm-3m, ferromagnetic in the lowest state that our search found in PBE0, unlike the real metal) and Ge (space group Fd-3m).", "Magnetism: no moments. No lower state with moments came from a search in r²SCAN, or from a start with high spins in PBE0.", "r²SCAN had relaxed the crystal to 13.67 Å³ per atom.", "Band gap (PBE0): none, so it is a metal."]}, "run_times": {"this_calculation": ["r²SCAN single point, 6 runs (4 atoms): from 2 s (432 k-points) to 7 s (8×8×8 k-mesh, spin-polarised, light settings) on 4 vCPUs (AMD EPYC), summing to 28 s.", "r²SCAN relaxation, 2 runs (4 atoms, 5 steps): 6 s (9×9×9 k-mesh) and 11 s (16×16×16 k-mesh) on 4 vCPUs (AMD EPYC).", "PBE0 single point, 3 runs (4 atoms, 432 k-points): from 23 s to 2.4 min (spin-polarised) on 16 vCPUs, summing to 4.2 min.", "PBE0 relaxation (4 atoms, 432 k-points, 4 steps): 76 s on 16 vCPUs (AMD EPYC).", "Together these used 90 vCPU-minutes."]}}